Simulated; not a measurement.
{"formula": "Lu3B5O12", "space_group": "Pmna", "property": "band gap", "method": {"name": "HSE06, without phonons or spin–orbit coupling, but for the values that name the coupling", "program": "dft"}, "notes": ["HSE06's band edges were sought on its k-mesh, at points where the ground state's bands lie at or near their edges, and where its own levels pointed to a narrower gap. So a place that symmetry doesn't fix is usually taken from those bands, and is only rough.", "Coordinates of k are in the reciprocal axes of the conventional cell.", "The remaining notes are on the crystal's structure and ground state.", "The measured crystal that matches it was made under high pressure, and may be only metastable at normal pressure."], "structure": {"cell": {"a": 12.728, "b": 4.573, "c": 12.424}, "sites": [["Lu", "4e", 0.1322, 0, 0], ["Lu", "8i", 0.1354, 0.0028, 0.3064], ["B", "4f", 0.3384, 0.5, 0], ["B", "4h", 0, 0.4575, 0.3736], ["B", "4h", 0, 0.4628, 0.1492], ["B", "8i", 0.2019, 0.4677, 0.8491], ["O", "4g", 0.25, 0.66, 0.25], ["O", "4h", 0, 0.2394, 0.6398], ["O", "4h", 0, 0.242, 0.0697], ["O", "4h", 0, 0.3043, 0.2613], ["O", "8i", 0.0949, 0.3396, 0.855], ["O", "8i", 0.0959, 0.335, 0.4257], ["O", "8i", 0.2041, 0.2215, 0.1517], ["O", "8i", 0.2331, 0.3087, 0.5644]], "relaxed_in": "r²SCAN", "starting_structure": "a measured one from the Crystallography Open Database"}, "values": {"band_gap_eV": 7.17, "gap_type": "indirect", "valence_top_at": "near k = (0, 0.38, 0)", "conduction_bottom_at": "Γ", "least_direct_gap_eV": 7.24, "least_direct_gap_at": "Γ", "band_gap_with_spin_orbit_eV": 7.14}, "ground_state": {"method": "r²SCAN", "program": "dft", "energy_above_hull_meV_per_atom": 0, "band_gap_eV": 5.89, "magnetic_order": "none"}, "notes_on_the_results": {"notes": ["The gap with spin–orbit coupling is HSE06's, less the 0.03 eV that the coupling takes from the gap in r²SCAN on this structure."], "on_the_method": {"known_error": "In our tests on 19 crystals other than halides to which it gave over 6 eV, HSE06 missed the measured gap, mostly an edge of absorption, by 0.65 eV on average, and was usually too narrow."}}, "run_times": {"this_property": ["HSE06 single point with band energies (80 atoms, 8 k-points, bands at 5 k-points): 53 s on 32 vCPUs (Intel Xeon).", "r²SCAN+SOC single point with band energies (80 atoms, 12 k-points, with a search for the band edges over many further k-points): 4.2 min on 16 vCPUs (Intel Xeon).", "Together these used 95 vCPU-minutes.", "Of these, the runs added for a study of the band edges with spin–orbit coupling (methods run: r²SCAN+SOC) used 67 vCPU-minutes.", "A calculation may also rest on runs that weren't added for it."]}}